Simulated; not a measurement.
{"formula": "Ba5Ga6", "space_group": "Cmmm", "property": "magnetic ground state among collinear orders", "method": {"name": "r²SCAN", "program": "dft", "known_error": "On metals with no moment on V to Ni or in an f shell in our tests, it told rightly whether a magnet has a net moment or is an antiferromagnet in 4 of 7, gave moments to 7 of 18 that have no magnetic order, and made weak magnets' moments several times too large. Its competing phases and elements may have used any of our builds. Put on one zero, their energies agreed within 0.13 meV per atom in nine of ten, but about one magnetic run in fifty ended in another state."}, "notes": ["The moments are spins alone, and a site's is that within a sphere whose radius is about 0.4 of its atom's shortest bond.", "A label such as Ba2 counts that element's sites, in the structure's order."], "caution": "Some of these results are doubtful; see the notes after them.", "structure": {"cell": {"a": 4.46, "b": 33.593, "c": 4.974}, "sites": [["Ba", "2a", 0, 0, 0], ["Ba", "4i", 0, 0.3889, 0], ["Ba", "4j", 0, 0.1956, 0.5], ["Ga", "4i", 0, 0.271, 0], ["Ga", "4j", 0, 0.079, 0.5], ["Ga", "4j", 0, 0.4616, 0.5]], "relaxed_in": "r²SCAN", "starting_structure": "a calculated one from the Alexandria database"}, "values": {"magnetic_order": "antiferromagnetic", "kind_of_order_is_decided_in_this_method": false, "net_moment_μB_per_formula_unit": 0.0, "site_moments_μB": {"Ba2": [0.04, -0.04], "Ba3": [0.04, -0.04], "Ga1": [0.1, -0.1], "Ga2": [0.1, -0.1], "Ga3": [0.08, -0.08]}}, "ground_state": {"method": "r²SCAN", "program": "dft", "energy_above_hull_meV_per_atom": 34}, "notes_on_the_results": {"notes": ["Its moments are too faint for the states to be ranked, so the kind of order isn't decided.", "The crystal lies 34 meV per atom above another structure of this formula, one from the Materials Project in space group P6_3/mcm.", "Spins are opposed in all of the Ga3–Ga3 pairs at 2.58 Å and in all of the Ga2–Ga3 pairs at 2.61 Å. The spins form alternating (010) layers, 1.4 to 5.0 Å apart. Only some starts reach its moments, and DFT often gives such a metal moments that the real one lacks, so this one's may not be real.", "This is the lowest state found from 13 collinear starts. With the two compared states relaxed and with the full k-points, this state lies 8.2 meV per Ga below parallel spins. Most of the moment lies outside the spheres of the atoms that count as magnetic, so these energies aren't couplings between those atoms' spins."]}}